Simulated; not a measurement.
{"material": "I4/mmm In(110) on P6/mmm ZrB₂(10-11)", "family": "joints between two conductors", "design": {"substrate": "ZrB2", "film": "In", "fit": 1}, "method": "One abrupt interface between two stoichiometric slabs in vacuum, at 0 K, with the film strained to the substrate. Indices are on the axes of each space group's standard setting. Each crystal was relaxed beforehand in r²SCAN+rVV10 in VASP. The learned potential PET-MAD ranked its faces and endings, and with D3 chose the arrangement, and but for magnetic metals and some other magnets set the film's thinning and inner displacements and each slab's far face, which DFT holds as they are. r²SCAN+rVV10 in our DFT code (PAW, 480 eV, dipole correction) relaxed up to 6 Å on each side of the interface, and the same atoms of each slab alone, for up to three pairs of endings. The values are those of the pair with the highest work of separation less the cost of its two cuts, which is the potential's less what the bare slabs gain in DFT.", "check_against_measurements": {"summary": "The works were compared with published values for 30 pairs. The 6 pairs of solid elements, whose values rest on estimated surface energies, were 0.27 J/m² off (root mean square), but the 24 of a metal on a carbide, nitride or boride, mostly measured as liquid drops and then raised by 28% (the median by which the solid metals' calculated surface energies exceed their liquids' measured surface tensions), were 1.3 J/m² too high on average, and their differences hardly beat predicting none (1.15 against 1.26 J/m²). The work functions of 41 faces, nearly all of elements, were 0.31 eV off, and 0.11 eV too low on average. Works between other compounds, and the distance, are unchecked. About a fifth of the library was added after this comparison: most of its magnets, ordered alloys and semimetals, every crystal of over 24 atoms, and those with Pr, Nd or a noble gas.", "properties": {"work of separation": {"bar": "missed, with an error in a change of 1.18 J/m², against a bar of 0.45 and 1.44 for predicting no change", "least_change_taken_as_resolved": "1.45 J/m²"}, "contact potential": {"bar": "missed, with an error in a change of 0.41 eV, against a bar of 0.30 and 0.82 for predicting no change", "least_change_taken_as_resolved": "0.45 eV"}}}, "warnings": ["Nothing tests how far the two crystals would react in time, or whether this interface could be grown. Other faces, endings or oxygen contents can give very different values."], "caution": "Some of these results are doubtful; see the notes after them.", "substrate": {"formula": "ZrB2", "space_group": "P6/mmm", "face": "(10-11)", "cells_in_the_ending": 1, "outer_planes_before_relaxing": "B, Zr at 0.4 Å, B at 0.7 Å, B at 2.2 Å", "on_the_relaxed_bare_face": "each element's outermost atom lies at a depth of 0.0 Å for B and 0.2 Å for Zr", "bare_work_function_eV": 4.16}, "film": {"formula": "In", "space_group": "I4/mmm", "face": "(110)", "cells_in_the_ending": 1, "outer_planes_before_relaxing": "In, In at 2.3 Å", "note": "The lattice lengths are the unstrained crystal's, and the bare levels the strained film's.", "bare_work_function_eV": 4.06}, "fit": "4 cells of In(110) on 3 of ZrB₂(10-11), with [1-1-1] along [1-10-1], in 42.6 Å² and 74 atoms; the film is strained by +0.5% and −4.2% in the plane and +4.1% along its normal", "values": {"work_of_separation_J_per_m2": 1.85, "shortest_distance_across_A": 2.31, "contact_potential_eV": -0.1}, "standard_errors": {}, "definitions": {"work_of_separation_J_per_m2": "The energy to part the interface into two relaxed slabs, with the film still strained.", "shortest_distance_across_A": "The shortest distance between an atom of the substrate and one of the film.", "contact_potential_eV": "The film's work function less the substrate's, on the bare faces that join."}, "search": ["the learned potential PET-MAD, with D3's dispersion, relaxed 32 placings, and has a work of separation of 2.16 J/m² for this one", "ZrB₂ ends, before relaxing and in one cell of its face, in B, Zr at 0.4 Å, B at 0.7 Å, B at 2.2 Å"], "other_endings": [], "bonding": "shortest distance across 2.31 Å (In–B, the film's atom first); contacts within 1.17 times their covalent radii and 0.7 Å of both atoms' shortest: In–B 2.3 per nm² at 2.31 Å, In–Zr 14.1 per nm² at 3.04–3.16 Å", "structure": {"cell_A": [[-4.747, -4.483, 0.0], [4.747, -4.483, 0.0], [0.0, 0.0, 38.4]], "symbols": "B Zr B B Zr B B Zr B B Zr B B Zr B B Zr B B Zr B B Zr B B Zr B B Zr B B Zr B B Zr B B Zr B B Zr B B Zr B B Zr B B Zr B B Zr B In In In In In In In In In In In In In In In In In In In In", "substrate_atoms": 54, "positions_from_the_learned_potential_A": [[-1.58, -2.01, 7.63], [0.0, -3.91, 7.88], [0.0, -1.4, 8.11], [0.0, -0.26, 9.66], [-1.58, -2.22, 10.06], [-0.0, -4.18, 10.37], [0.0, -3.06, 11.84], [0.0, -0.53, 12.19], [-1.58, -2.51, 12.55], [3.16, -5.87, 13.99], [0.0, -3.36, 14.35], [-0.0, -0.84, 14.71], [-1.58, -4.2, 16.17], [-1.58, -1.68, 16.49], [-0.0, -3.64, 16.87], [0.0, -2.49, 18.33], [-1.57, -4.45, 18.67], [-1.59, -1.95, 18.94], [1.58, -2.01, 7.63], [3.17, -3.91, 7.88], [-1.58, -5.88, 8.11], [-1.58, -4.74, 9.66], [1.58, -2.22, 10.06], [3.16, -4.18, 10.37], [3.16, -3.06, 11.84], [-1.58, -5.02, 12.19], [1.58, -2.51, 12.55], [-3.16, -5.87, 13.99], [3.17, -3.36, 14.35], [-1.58, -5.32, 14.71], [1.58, -4.2, 16.17], [1.58, -1.68, 16.49], [3.16, -3.64, 16.88], [-1.59, -6.99, 18.35], [1.57, -4.45, 18.67], [1.59, -1.95, 18.94], [0.0, -6.5, 7.63], [-3.16, -3.91, 7.88], [1.58, -5.88, 8.11], [1.58, -4.74, 9.66], [-0.0, -6.7, 10.06], [-3.16, -4.18, 10.37], [-3.16, -3.06, 11.84], [1.58, -5.02, 12.19], [0.0, -6.99, 12.55], [-0.0, -5.87, 13.99], [-3.16, -3.36, 14.35], [1.58, -5.32, 14.71], [-0.0, -8.69, 16.18], [-0.0, -6.17, 16.49], [-3.16, -3.64, 16.88], [1.59, -6.99, 18.36], [-0.0, -8.93, 18.72], [-0.0, -6.44, 18.89], [2.36, -4.84, 30.77], [-2.39, -2.6, 28.36], [2.36, -4.84, 25.98], [-2.33, -2.67, 23.41], [2.98, -4.98, 21.29], [-0.01, -7.08, 30.77], [-0.01, -0.36, 28.36], [-0.01, -7.08, 25.98], [-0.01, -0.32, 23.79], [-0.0, -6.45, 21.18], [-0.01, -2.6, 30.77], [-0.01, -4.84, 28.36], [-0.01, -2.6, 25.98], [0.01, -4.83, 23.73], [-0.0, -2.99, 20.91], [-2.39, -4.84, 30.77], [2.36, -2.6, 28.36], [-2.38, -4.84, 25.98], [2.34, -2.65, 23.41], [-2.99, -4.98, 21.28]], "relaxed_positions_A": [[-1.58, -2.01, 7.63], [0.0, -3.91, 7.88], [0.0, -1.4, 8.11], [0.0, -0.26, 9.66], [-1.58, -2.22, 10.06], [-0.0, -4.18, 10.37], [0.0, -3.06, 11.84], [0.0, -0.53, 12.19], [-1.58, -2.51, 12.55], [3.16, -5.87, 13.99], [0.0, -3.35, 14.35], [-0.0, -0.82, 14.71], [-1.58, -4.19, 16.18], [-1.58, -1.66, 16.51], [-0.0, -3.62, 16.89], [-0.0, -2.47, 18.34], [-1.57, -4.45, 18.69], [-1.59, -1.94, 18.96], [1.58, -2.01, 7.63], [3.17, -3.91, 7.88], [-1.58, -5.88, 8.11], [-1.58, -4.74, 9.66], [1.58, -2.22, 10.06], [3.16, -4.18, 10.37], [3.16, -3.06, 11.84], [-1.58, -5.02, 12.19], [1.58, -2.51, 12.55], [-3.16, -5.87, 13.99], [3.17, -3.35, 14.35], [-1.58, -5.31, 14.71], [1.58, -4.19, 16.18], [1.58, -1.66, 16.51], [3.16, -3.62, 16.89], [-1.59, -6.97, 18.35], [1.57, -4.45, 18.69], [1.59, -1.94, 18.96], [0.0, -6.5, 7.63], [-3.16, -3.91, 7.88], [1.58, -5.88, 8.11], [1.58, -4.74, 9.66], [-0.0, -6.7, 10.06], [-3.16, -4.18, 10.37], [-3.16, -3.06, 11.84], [1.58, -5.02, 12.19], [0.0, -6.99, 12.55], [0.0, -5.87, 13.99], [-3.17, -3.35, 14.35], [1.58, -5.31, 14.71], [-0.0, -8.67, 16.19], [-0.0, -6.15, 16.51], [-3.16, -3.62, 16.89], [1.59, -6.97, 18.35], [-0.0, -8.92, 18.72], [-0.0, -6.43, 18.9], [2.37, -4.87, 30.84], [-2.38, -2.63, 28.43], [2.37, -4.87, 26.05], [-2.44, -2.7, 23.46], [3.03, -5.03, 21.3], [-0.0, -7.11, 30.84], [-0.0, -0.39, 28.43], [-0.0, -7.11, 26.05], [-0.0, -0.44, 23.85], [-0.0, -6.54, 21.21], [-0.0, -2.63, 30.84], [-0.0, -4.87, 28.43], [-0.0, -2.62, 26.05], [0.01, -4.8, 23.78], [-0.0, -3.06, 20.94], [-2.38, -4.87, 30.84], [2.37, -2.63, 28.43], [-2.38, -4.87, 26.05], [2.44, -2.69, 23.46], [-3.03, -5.03, 21.3]], "largest_force_eV_per_A": 0.028}, "notes_on_the_results": {"warnings": ["The calculated cell of In differs in shape from its measured one by over 5%, so the fit and the strains may not be the real crystal's."]}, "run_times": ["structure search with the learned potential PET-MAD and D3 (74 atoms): 81 s on 16 vCPUs (Intel Xeon).", "r²SCAN+rVV10 relaxation of a slab in our DFT code, 3 runs (20 to 74 atoms): 14 to 122 s each on 16 vCPUs (AMD EPYC, Intel Xeon).", "r²SCAN+rVV10 single point of a slab in our DFT code, 3 runs (20 to 74 atoms): 11 to 237 s each on 16 vCPUs (AMD EPYC, Intel Xeon)."]}